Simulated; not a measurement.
{"formula": "BaZnBi2", "space_group": "I4/mmm", "property": "Seebeck coefficient against doping and temperature", "of": {"carriers": "electrons"}, "method": {"name": "Boltzmann equation at a constant relaxation time, on r²SCAN's bands with spin–orbit coupling and without rVV10", "program": "The DFT code and BoltzTraP2 26.3.1", "known_error": "In our tests on six undoped semimetals at 300 K, it had the wrong sign in four, and missed the measured coefficients by 9 to 177 μV/K. In later tests with the DFT code on ScAs and WSi₂, whose bands overlap by over 1 eV, it had the right signs, and missed their small coefficients by up to 7 μV/K. Our only test on a doped crystal whose bands overlap by over 0.1 eV in r²SCAN was Cu₃SbSe₄, which is really a semiconductor, and there it missed measured coefficients by up to 340 μV/K."}, "notes": ["BoltzTraP2 interpolated the bands from 600 k-points that symmetry leaves distinct, and misses further points near the edges by about 8 meV.", "Each mass is that of one parabolic band with as many electrons and the same conductivity or Seebeck coefficient. Those are of the electrons alone, and count the undoped crystal's own among them.", "While one sign of carrier conducts, the coefficient depends on how the relaxation time changes with energy, and not on its length. The second set of values has scattering in proportion to the density of states, which in doped crystals missed measurements by more, nearly always falling short, and sometimes had the wrong sign. Among undoped semimetals it had the measured sign in CoSi, NbP, NbAs, TaAs and ScAs, but on r²SCAN's bands not in Fe₂VAl.", "Doping only moves the Fermi level in the static crystal's bands, which is crude at 10²¹ per cm³. Phonon drag and polarons are left out, and whether the crystal can be so doped or so heated isn't calculated."], "caution": "Some of these results are doubtful; see the notes after them.", "values": {"net_doping_per_cm3": [1e+18, 1e+19, 1e+20, 1e+21], "seebeck_coefficient_microvolt_per_K": {"300 K": [31, 30, 16, -61], "600 K": [1, -1, -15, -77], "900 K": [-19, -20, -29, -71]}, "seebeck_coefficient_with_scattering_by_density_of_states_microvolt_per_K": {"300 K": [56, 56, 43, -61], "600 K": [5, 4, -5, -82], "900 K": [-31, -31, -38, -80]}, "seebeck_coefficient_by_axis_microvolt_per_K": {"a": {"300 K": [35, 34, 19, -63], "600 K": [2, 0, -14, -79], "900 K": [-20, -20, -29, -72]}, "c": {"300 K": [-61, -61, -57, 21], "600 K": [-32, -32, -33, 20], "900 K": [-9, -9, -9, 22]}}, "conductivity_over_relaxation_time_1e18_per_ohm_m_s": {"300 K": [64, 64, 60, 150], "600 K": [89, 89, 89, 160], "900 K": [120, 120, 120, 170]}, "conductivity_over_relaxation_time_by_axis_1e18_per_ohm_m_s": {"a": {"300 K": [93, 92, 86, 220], "600 K": [130, 130, 130, 230], "900 K": [170, 170, 170, 250]}, "c": {"300 K": [7.0, 7.1, 8.1, 12], "600 K": [7.8, 7.9, 8.2, 9.8], "900 K": [8.2, 8.2, 8.3, 8.6]}}, "undoped_seebeck_coefficient_microvolt_per_K": {"300 K": 31, "600 K": 1, "900 K": -19}, "undoped_seebeck_coefficient_with_scattering_by_density_of_states_microvolt_per_K": {"300 K": 56, "600 K": 5, "900 K": -30}, "undoped_seebeck_coefficient_by_axis_microvolt_per_K": {"a": {"300 K": 35, "600 K": 2, "900 K": -20}, "c": {"300 K": -61, "600 K": -32, "900 K": -9}}, "undoped_conductivity_over_relaxation_time_1e18_per_ohm_m_s": {"300 K": 64, "600 K": 90, "900 K": 120}, "undoped_conductivity_over_relaxation_time_by_axis_1e18_per_ohm_m_s": {"a": {"300 K": 93, "600 K": 130, "900 K": 170}, "c": {"300 K": 7.0, "600 K": 7.8, "900 K": 8.2}}, "undoped_carriers_of_each_sign_per_cm3": {"300 K": 1.8e+20, "600 K": 2.8e+20, "900 K": 4.1e+20}, "fermi_level_above_the_conduction_band_bottom_eV": {"300 K": [0.06, 0.07, 0.08, 0.2], "600 K": [0.06, 0.06, 0.08, 0.2], "900 K": [0.06, 0.06, 0.08, 0.2]}, "conductivity_mass_in_electron_masses": {"300 K": [0.33, 0.33, 0.31, 0.19], "600 K": [0.24, 0.23, 0.23, 0.19], "900 K": [0.21, 0.21, 0.21, 0.2]}, "seebeck_mass_in_electron_masses": {"300 K": [2.7, 2.7, 2.9, 2.2], "600 K": [2.4, 2.4, 2.4, 1.8], "900 K": [1.8, 1.8, 1.8, 1.4]}, "highest_power_factor_over_relaxation_time_1e10_W_per_m_K2_s": {"300 K": 63, "600 K": 95, "900 K": 85}, "doping_at_that_power_factor_per_cm3": {"300 K": 8e+20, "600 K": 1e+21, "900 K": 1e+21}, "seebeck_coefficient_at_that_power_factor_microvolt_per_K": {"300 K": -75, "600 K": -77, "900 K": -71}, "overlap_of_these_bands_eV": 0.14}, "structure": {"cell": {"a": 4.608, "c": 23.812}, "sites": [["Ba", "4e", 0, 0, 0.1196], ["Zn", "4d", 0, 0.5, 0.25], ["Bi", "4c", 0, 0.5, 0], ["Bi", "4e", 0, 0, 0.3197]], "relaxed_in": "r²SCAN+rVV10", "starting_structure": "a calculated one from the Materials Project"}, "ground_state": {"method": "r²SCAN+rVV10", "program": "dft", "energy_above_hull_meV_per_atom": 1, "magnetic_order": "none"}, "notes_on_the_results": {"notes": ["The undoped crystal's own electrons and holes change the coefficient by 10 μV/K or more up to 10²⁰ per cm³ at 300 K, up to 10²¹ at 600 K and up to 10²¹ at 900 K, and the second set's often at heavier doping and lower temperature too. Those values, of which some even have their sign reversed, hang on the overlap, and on giving electrons and holes the same relaxation time. r²SCAN can close a real gap. HSE06 gives these bands no gap.", "The bands have an overlap of 0.14 eV, against an overlap of 0.23 eV without spin–orbit coupling. A narrow gap or an overlap can change much with the method, and these results with it.", "Within 0.3 eV of their bottom, the conduction bands have minima at a point near k = (0.12, 0.07, 1) (4 valleys) and at a point near k = (0.38, 0.06, 0.11) (8 valleys, 0.10 eV higher). Here k is in the reciprocal axes of the conventional cell. Valleys with a barrier of under 15 meV between them count as one.", "If the real crystal has a gap, even HSE06 may leave it too narrow or closed, since the structure was relaxed without one, which can move the bonds that set it.", "The undoped values hang on the overlap, and the coefficient above all on the assumption that electrons and holes have the same relaxation time.", "The values without an axis are for grains of all orientations side by side. It can conduct under 5% as well along c as it does at best, so the coefficient there is of little use, and a few carriers of the other sign can set it.", "The highest power factor is sought among the dopings of 10¹⁷ to 10²¹ per cm³ that give the coefficient the carriers' own sign, and leave the Fermi level within 0.5 eV of the overlap. At 600 and 900 K it is still rising at one of those limits. At 300, 600 and 900 K its coefficient is under 100 μV/K in size, so the carriers' own conduction of heat would leave a poor thermoelectric."]}, "run_times": {"this_property": ["r²SCAN single point, 2 runs (8 atoms): 8 s (49 k-points) and 21 s (512 k-points) on 4 vCPUs (AMD EPYC).", "r²SCAN single point with band energies, 2 runs (8 atoms, 243 k-points): 12 s (bands at 293 k-points) and 13 s (bands at 87 k-points) on 16 vCPUs (AMD EPYC).", "r²SCAN single point with band energies, 2 runs (8 atoms, 243 k-points): 15 s (bands at 10 k-points) and 22 s (bands at 62 k-points) on 4 vCPUs (AMD EPYC).", "r²SCAN+SOC single point with band energies, 4 runs (8 atoms, 243 k-points): from 18 s (bands at 22 k-points) to 61 s (bands at 257 k-points) on 16 vCPUs (AMD EPYC), summing to 2.8 min.", "BoltzTraP2, band interpolation and Boltzmann transport (8 atoms, 8 bands, 600 irreducible k-points): 13 s on 4 vCPUs (AMD EPYC).", "BoltzTraP2, band interpolation and search for valleys (8 atoms, 8 bands, 600 irreducible k-points): 11 s on 4 vCPUs (AMD EPYC).", "Together these used 57 vCPU-minutes."]}}